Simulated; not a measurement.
{"formula": "C2H7N4NaO2", "space_group": "Pnma", "property": "Bader charges", "method": {"name": "r²SCAN+rVV10, with Bader's analysis of the density", "program": "our DFT code", "known_error": "In our tests on over 100 crystals, our DFT code's and VASP's mean charges of an element differed by 0.01 e in the median, and by about 0.3 e at most, in perchlorates, where our DFT code's match a calculation with all the electrons."}, "notes": ["Sites are numbered by element in the order of the structure's list, and are given only where an element's atoms differ by 0.05 e or more.", "A Bader charge is not an oxidation state: in a salt it's usually smaller, and in an alloy it also counts how the atoms share the space.", "Our own script averages the atoms' charges, and gives any maximum of the density on a bond between two like atoms of a non-metal or metalloid to those atoms.", "The remaining notes are on the crystal's structure and ground state.", "The gap in r²SCAN+rVV10 is typically 20 to 30% too narrow, by our tests."], "values": {"mean_charges_e": {"Na": 0.89, "C": 0.53, "O": -1.27, "N": -0.5, "H": 0.37}, "charges_of_unlike_sites_e": {"C1": 1.04, "C2": 0.01, "N1": -0.76, "N2": -0.23, "N3": -0.18, "N4": -0.82, "H1": 0.04, "H2": 0.61, "H3": 0.05, "H4": 0.61}, "mean_basin_volumes_Å3": {"Na": 8.6, "C": 8.3, "O": 18.4, "N": 12.8, "H": 3.6}}, "structure": {"cell": {"a": 6.833, "b": 6.748, "c": 12.01}, "sites": [["Na", "4c", 0.1331, 0.25, 0.2241], ["C", "4c", 0.1182, 0.25, 0.518], ["C", "4c", 0.3339, 0.25, 0.5282], ["O", "8d", 0.1263, 0.5098, 0.7796], ["N", "4c", 0.0169, 0.25, 0.4228], ["N", "4c", 0.3163, 0.25, 0.938], ["N", "4c", 0.3284, 0.25, 0.0469], ["N", "4c", 0.4974, 0.25, 0.8946], ["H", "4c", 0.3751, 0.25, 0.6157], ["H", "8d", 0.0777, 0.0789, 0.7212], ["H", "8d", 0.1028, 0.6197, -0.0115], ["H", "8d", 0.1755, 0.0778, 0.8379]], "relaxed_in": "r²SCAN+rVV10", "starting_structure": "a measured one from the Crystallography Open Database"}, "ground_state": {"method": "r²SCAN+rVV10", "program": "our DFT code", "energy_above_hull_meV_per_atom": 155, "magnetic_order": "none"}, "notes_on_the_results": {"notes": ["The remaining notes are on the crystal's structure and ground state.", "Its volume ends 7% smaller than in the measured structure from which it began. The calculation leaves out thermal and zero-point expansion."]}, "run_times": {"this_property": ["Our DFT code, r²SCAN+rVV10 single point with Bader charges (64 atoms, 64 k-points): 30 s on 16 vCPUs (AMD EPYC)."]}}